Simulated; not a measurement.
{"formula": "Ni2NbGa", "space_group": "Fm-3m", "property": "orbital make-up of the electronic states", "method": {"name": "r²SCAN, with Löwdin's projections of the states", "program": "our DFT code", "known_error": "In our tests on 61 crystals, our DFT code and VASP agreed within 0.05 eV on a centre and 1 point on a share nine times in ten, but another choice of orbitals often changes a share by 10 to 60% of itself, and typically moves a centre by 0.1 eV, or by 0.3 for an early metal's d and 0.7 for a metal's p."}, "notes": ["Our DFT code projects the states on free atoms' orbitals, made orthogonal by Löwdin's method, and our own script averages over energy, so counts and shares are approximate.", "A shell's centre is the mean energy of the middle 80% of its filled states, over all its element's atoms, and its marks are the means around their 10% and 90% points. Its count includes its share of the bonds, so a formally empty shell has one too.", "Energies are from the Fermi level, and states are counted down to −12 eV, or −17 for Nb 4d, Ga 4s and Ga 4p. A shell may have gaps between its marks, so its centre is a mean and needn't be a level. Weight in a distant band can pull a mark far out, and the centre too.", "Densities of states are of both spins, and are converged to about 5%, except beside narrow peaks and in dips. Those at the Fermi level are averaged over about 0.1 eV, so beside a steep edge they take in its tail.", "The rest of the states lies in shells that aren't named, such as most elements' outer s, or in no orbital, as between the atoms. Most metals' empty p shells aren't projected on, so their neighbours' counts and shares take in part of that weight.", "The remaining notes are on the crystal's structure and ground state.", "A real form can lie above another if it is made at high pressure or temperature. DFT can also misrank two forms, as r²SCAN puts rutile above anatase, and hcp Co above bcc."], "values": {"filled_shells": {"Ni 3d": {"electrons_per_atom": 8.8, "centre_eV": -2.25, "lower_mark_eV": -3.7, "upper_mark_eV": -0.7}, "Nb 4d": {"electrons_per_atom": 4.4, "centre_eV": -3.18, "lower_mark_eV": -5.9, "upper_mark_eV": -0.5}, "Ga 4s": {"electrons_per_atom": 1.1, "centre_eV": -7.91, "lower_mark_eV": -9.3, "upper_mark_eV": -4.0}, "Ga 4p": {"electrons_per_atom": 2.6, "centre_eV": -3.81, "lower_mark_eV": -6.0, "upper_mark_eV": -1.0}}, "states_at_the_fermi_level_per_eV_per_atom": 0.52, "mean_states_per_eV_per_atom_in_ranges_from_the_fermi_level": {"−1.5 to 0 eV": 0.72, "−0.3 to 0 eV": 0.86, "0 to 0.3 eV": 0.38, "0 to 1.5 eV": 0.66}, "shares_at_the_fermi_level_percent": {"Ni 3d": 52, "Nb 4d": 34, "Ga 4p": 9, "Ga 4s": 1, "the rest": 4}, "states_at_the_fermi_level_per_eV_per_atom_of_its_element": {"Ni 3d": 0.55, "Nb 4d": 0.7, "Ga 4s": 0.011, "Ga 4p": 0.19}}, "structure": {"cell": {"a": 5.934}, "sites": [["Ni", "8c", 0.25, 0.25, 0.25], ["Nb", "4a", 0, 0, 0], ["Ga", "4b", 0.5, 0.5, 0.5]], "relaxed_in": "r²SCAN", "starting_structure": "a calculated one from the Materials Project"}, "ground_state": {"method": "r²SCAN", "program": "our DFT code", "energy_above_hull_meV_per_atom": 40, "magnetic_order": "none"}, "notes_on_the_results": {"notes": ["Within 1.5 eV of the Fermi level the density of states, per eV and atom and averaged over about 0.1 eV, is highest (1.51) at +1.30 eV. It stays above half of that from +1.02 to +1.48 eV. Within 1.5 eV of the Fermi level it is lowest (0.12) at −1.20 eV.", "The remaining notes are on the crystal's structure and ground state.", "The crystal lies 40 meV per atom above another structure of this formula, one from Alexandria in space group P6_3/mmc."]}, "run_times": {"this_property": ["Our DFT code, r²SCAN single point with density of states (4 atoms, 10×10×10 k-mesh, 19×19×19 k-mesh for the density of states): 13 s on 4 vCPUs (AMD EPYC)."]}}